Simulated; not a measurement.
{"film": "amorphous Si₄O₅N₂", "gas": "HCl", "method": "Plane-wave PAW DFT in VASP 6.6.1, at Γ, in fixed periodic cells with one neutral molecule or atom of the gas. The learned potential PET-MAD-S 1.6, with D3, proposed the sites and paths, and chose the optimiser's steps. Any structure here was then relaxed on r²SCAN+rVV10's own forces, with a cutoff of 400 eV and VASP's standard PAW datasets for most non-metals. Those settings also gave the vibrations, and leave multiple bonds such as N₂'s about 1% too long. Energies are single points at those structures, with more accurate datasets and a cutoff of 600 eV, in r²SCAN+rVV10, rev-vdW-DF2, PBE0-D3(BJ) and r²SCAN. The last lacks long-range dispersion, and any of them may prefer another site or path than the first's. Spin is assumed to be absent. Energies have no zero-point or thermal term, unless they say so.", "cells": "The film is modelled by 6 periodic cells, with no surface, which were chosen from 32 for a low energy, a wide gap and few dangling bonds. First learned NEP potentials quenched them from the melt at a median of about 4 K/ps and a chosen density, with springs against gas molecules, and the learned PET-MAD-S 1.6 annealed those. r²SCAN, in an earlier build of our DFT code, then aged each by keeping whichever of over 100 local disturbances lowered it, and r²SCAN+rVV10 relaxed it to zero stress. This case tried 5 of them, with their atoms relaxed again in VASP.", "check_against_measurements": "This case has no verdict of its own. r²SCAN+rVV10's medians, with zero-point energy, were compared with measurements by marks that were set beforehand. For He, Ne, H₂, O₂, Ar and N₂ in plain, melt-quenched amorphous SiO₂ they're 0.07 eV from silica glass's heats of solution on average, and five bind too strongly. That passes the mark of 0.1 eV, but is 64% of their mean size, so it shows little more than that they're small. SiO₂ of ordinary density that was built by bond switching does the same.", "known_errors": "These are in r²SCAN+rVV10, with percentages of the values' mean size. A case's cells scatter by 0.12 eV (33%) on average, as a standard deviation, so a median of five is itself rough. In cells of 22 films, nearly all of light elements, eight k-points, relaxing at the final settings, or single points in a second code (our DFT code) each moved the value by at most 0.006 eV (under 2%) on average, as did eight copies of the cell with one molecule, in the learned potential. A harder search from another seed found a site more than 0.05 eV lower in 1 of 30 cells, by 0.38 eV (57% of that one).", "film_alone": {"atoms_in_a_cell": {"N": 20, "O": 50, "Si": 40}, "density_g_per_cm3": 2.5, "median_gap_at_Γ_eV": {"r²SCAN+rVV10": 4.25, "rev-vdW-DF2": 3.69, "PBE0-D3(BJ)": 6.07, "r²SCAN": 4.33}}, "definitions": "A cell's energy of solution is that of moving one molecule or atom from the vacuum to the lowest site found in that cell, and is negative where it binds. The gas has to stay whole, with no new covalent bond, though it may bind to a metal's ion, and H₂O, NH₃, HF and H₂ to any cation. The potential relaxed it from dozens of starts in each cell, and r²SCAN+rVV10 from the lowest few of those. A real film also has rare sites that cells so small lack, which could hold the first of a gas more tightly. The gas's vibrations are harmonic, with the film held. One whose force constant is negative or under 0.05 eV/Å² is listed as soft, and is raised to that wherever it's used. The film's strain energy is that of its atoms as they stand, with the gas taken away, minus the relaxed film's. Two of the film's atoms count as bonded up to 0.33 Å beyond their covalent radii's sum, but not a metal to a metal, Si or Ge, nor two cations that only share an edge. A bond is listed as broken or made only if their distance also changes by more than 0.5 Å.", "cells_with_a_value": 5, "doubts": ["Some of these results are doubtful; see the notes after them."], "free_gas_in_r²SCAN+rVV10": {"bonds_Å": [1.277], "wavenumbers_per_cm": [2950]}, "median_energy_of_solution_eV": {"r²SCAN+rVV10": -0.29, "rev-vdW-DF2": -0.21, "PBE0-D3(BJ)": -0.27, "r²SCAN": 0.04}, "methods_with_dispersion_agree": {"on_the_sign": true, "spread_eV": 0.08, "as_a_percent_of_r²SCAN+rVV10's": 28}, "r²SCAN+rVV10's_median_with_the_gas's_zero-point_energy_eV": -0.23, "by_cell": {"cell 1": {"energy_above_the_free_gas_eV": {"r²SCAN+rVV10": -0.48, "rev-vdW-DF2": -0.44, "PBE0-D3(BJ)": -0.46, "r²SCAN": -0.2}, "r²SCAN+rVV10": {"zero-point_energy_above_the_free_gas's_eV": 0.05, "gas's_wavenumbers_per_cm": [70, 90, 110, 380, 470, 2690], "gas's_bonds_Å": [1.297], "nearest_contacts_Å": "H···O 1.89, H···O 2.81, H···Si 2.92, H···Si 3.05, H···O 3.29, Cl···O 3.29", "gas's_Bader_charge": 0.0, "from_its_centre_to_the_untouched_film's_nearest_atom_Å": 3.14, "film's_largest_move_Å": "O 0.04", "film's_strain_energy_eV": 0.03, "film's_bonds_changed": "none", "gas's_atoms_from_its_centre_Å": "Cl 0.01 -0.01 0.03; H -0.24 0.31 -1.20", "film's_atoms_within_4_Å_of_that_centre": "O -0.98 0.80 -2.86; O 2.30 0.19 2.39; O -1.06 -3.17 -0.44; O -2.55 1.92 -1.11; O 1.59 -2.87 -0.92; O -2.00 2.52 1.32; N 2.95 1.87 0.10; O -2.69 -1.88 1.28; Si 3.35 0.53 1.16; N 0.75 3.22 1.46; Si -3.19 1.90 0.39; Si 0.17 -3.44 -1.49; O 3.76 -0.97 0.58; Si -2.49 1.48 -2.66; Si -2.04 -3.31 0.85"}}, "cell 2": {"energy_above_the_free_gas_eV": {"r²SCAN+rVV10": -0.2, "rev-vdW-DF2": -0.11, "PBE0-D3(BJ)": -0.18, "r²SCAN": 0.11}, "r²SCAN+rVV10": {"zero-point_energy_above_the_free_gas's_eV": 0.06, "gas's_wavenumbers_per_cm": [90, 90, 190, 310, 390, 2800], "gas's_bonds_Å": [1.29], "nearest_contacts_Å": "H···O 2.23, H···O 2.45, Cl···O 2.91, H···Si 2.97, Cl···O 3.14, Cl···O 3.14", "gas's_Bader_charge": 0.02, "from_its_centre_to_the_untouched_film's_nearest_atom_Å": 2.72, "film's_largest_move_Å": "O 0.20", "film's_strain_energy_eV": 0.11, "film's_bonds_changed": "none", "gas's_atoms_from_its_centre_Å": "Cl 0.02 0.00 -0.03; H -0.85 0.11 0.91", "film's_atoms_within_4_Å_of_that_centre": "O -0.99 2.47 -1.18; O -0.09 -1.66 2.43; O 2.30 -0.57 2.07; O -0.02 0.87 -3.05; Si 1.46 -1.96 2.02; O -0.82 -3.07 -0.33; Si 0.73 -3.07 -0.75; O 0.83 -2.27 -2.17; O -2.33 0.49 -2.22; N 1.83 -2.71 0.54; Si -1.33 1.70 -2.59; O 2.34 1.39 -2.05; O -1.61 0.26 3.01; Si 0.17 3.55 -0.76; N 1.82 3.15 -0.09; O 3.56 0.83 0.15; Si 3.04 2.09 -0.77; Si -0.62 -0.84 3.72; Si 3.44 0.51 1.73; Si 1.47 1.27 -3.39"}}, "cell 3": {"energy_above_the_free_gas_eV": {"r²SCAN+rVV10": -0.49, "rev-vdW-DF2": -0.44, "PBE0-D3(BJ)": -0.47, "r²SCAN": -0.2}, "r²SCAN+rVV10": {"zero-point_energy_above_the_free_gas's_eV": 0.05, "gas's_wavenumbers_per_cm": [30, 70, 130, 400, 450, 2680], "gas's_bonds_Å": [1.298], "nearest_contacts_Å": "H···O 1.89, H···Si 2.81, H···Si 2.92, H···O 2.98, H···N 3.01, Cl···O 3.12", "gas's_Bader_charge": -0.01, "from_its_centre_to_the_untouched_film's_nearest_atom_Å": 3.09, "film's_largest_move_Å": "O 0.06", "film's_strain_energy_eV": 0.03, "film's_bonds_changed": "none", "gas's_atoms_from_its_centre_Å": "Cl -0.03 0.00 0.02; H 1.07 0.13 -0.66", "film's_atoms_within_4_Å_of_that_centre": "O 2.30 -0.26 -2.04; O -2.72 1.57 0.08; O 0.87 2.55 2.07; O -1.79 1.26 2.63; N 0.97 -2.51 -2.11; O 0.52 -0.08 3.45; Si 1.42 -1.22 -3.10; O -1.66 -2.15 -2.43; Si -2.42 2.27 1.53; O -3.56 -0.83 -0.61; Si -0.56 -3.19 -1.84; O -1.09 -3.59 -0.39; N -2.60 -2.40 1.48; Si -1.03 0.33 3.72; O 3.92 -0.30 0.08; Si 0.15 3.75 1.21; O 0.53 3.94 -0.38"}}, "cell 4": {"energy_above_the_free_gas_eV": {"r²SCAN+rVV10": -0.29, "rev-vdW-DF2": -0.21, "PBE0-D3(BJ)": -0.27, "r²SCAN": 0.04}, "r²SCAN+rVV10": {"zero-point_energy_above_the_free_gas's_eV": 0.06, "gas's_wavenumbers_per_cm": [80, 140, 190, 570, 660, 2350], "gas's_bonds_Å": [1.321], "nearest_contacts_Å": "H···O 1.61, H···O 2.75, H···O 2.82, Cl···O 2.84, H···Si 3.00, H···Si 3.05", "gas's_Bader_charge": -0.03, "from_its_centre_to_the_untouched_film's_nearest_atom_Å": 2.76, "film's_largest_move_Å": "O 0.13", "film's_strain_energy_eV": 0.14, "film's_bonds_changed": "none", "gas's_atoms_from_its_centre_Å": "Cl -0.03 0.01 0.02; H 1.13 -0.27 -0.54", "film's_atoms_within_4_Å_of_that_centre": "O 2.33 -0.96 -1.36; O -2.57 -0.47 1.20; O 1.56 2.51 -0.32; O 0.35 -2.42 1.86; O -1.43 -2.17 -1.90; O 2.65 -0.69 1.73; N -0.94 3.13 0.27; N -3.06 0.23 -1.36; Si 1.61 -1.66 2.55; Si 0.69 3.38 0.70; Si -3.56 0.49 0.31; O -1.21 -0.06 3.41; Si -2.61 -1.11 -2.35; Si -2.54 -0.76 2.82; Si -1.04 -3.23 2.01"}}, "cell 5": {"energy_above_the_free_gas_eV": {"r²SCAN+rVV10": -0.22, "rev-vdW-DF2": -0.13, "PBE0-D3(BJ)": -0.21, "r²SCAN": 0.09}, "r²SCAN+rVV10": {"zero-point_energy_above_the_free_gas's_eV": 0.06, "gas's_wavenumbers_per_cm": [80, 120, 170, 430, 580, 2550], "gas's_bonds_Å": [1.303], "nearest_contacts_Å": "H···O 1.69, H···Si 2.73, H···Si 2.73, Cl···O 2.90, H···N 2.94, H···O 3.04", "gas's_Bader_charge": -0.01, "from_its_centre_to_the_untouched_film's_nearest_atom_Å": 2.81, "film's_largest_move_Å": "O 0.12", "film's_strain_energy_eV": 0.09, "film's_bonds_changed": "none", "gas's_atoms_from_its_centre_Å": "Cl -0.01 0.03 0.00; H 0.43 -1.18 -0.16", "film's_atoms_within_4_Å_of_that_centre": "O -1.61 2.02 -1.37; O 1.02 -2.76 -0.30; O -3.13 0.06 -0.40; Si -2.61 0.79 -1.76; O 2.65 1.87 0.21; N 1.49 -1.31 2.58; O 1.56 1.36 2.58; Si 0.81 0.13 3.29; O -2.01 -0.41 -2.70; O -0.83 0.17 3.29; O 2.31 0.43 -2.47; O 0.48 3.39 -0.27; Si -1.05 3.50 -1.11; Si 2.12 3.12 -0.62; Si 2.97 1.61 1.81; Si 0.03 -3.81 0.49; Si 2.62 -2.74 -0.63; O 3.30 -1.90 0.51; Si 3.14 -1.32 2.00; O -0.25 -3.38 2.04; O -1.36 -3.74 -0.29"}}}, "notes_on_the_results": {"doubts": ["The gas broke up or bonded to the film in 83 of the learned potential's 1082 relaxations to a site. Those runs are left out. Many starts force it into tight places, so that share isn't a likelihood. Such a reaction could hold it more tightly, or carry it through in another form."]}, "run_times": ["r²SCAN+rVV10 relaxation and vibrations of the free gas, in VASP (2 atoms): 303 s on 16 vCPUs (Intel Xeon).", "single points in r²SCAN+rVV10, then rev-vdW-DF2, then r²SCAN, then PBE0-D3(BJ), in VASP, 16 runs (2 to 112 atoms): 176 to 1,670 s each on 16 vCPUs (AMD EPYC, Intel Xeon).", "r²SCAN+rVV10 relaxation of the film alone, in VASP, 10 runs (110 atoms): 214 to 419 s each on 16 vCPUs (AMD EPYC, Intel Xeon).", "the search for sites and paths with the learned potential PET-MAD-S 1.6, 5 runs (112 atoms): 2,165 to 6,707 s each on 16 vCPUs (AMD EPYC, Intel Xeon).", "r²SCAN+rVV10 relaxation of the gas at a site, in VASP, 17 runs (112 atoms): 148 to 616 s each on 16 vCPUs (AMD EPYC, Intel Xeon).", "r²SCAN+rVV10 search for the saddle at a top, in VASP, 27 runs (112 atoms): 305 to 2,061 s each on 16 vCPUs (AMD EPYC, Intel Xeon).", "r²SCAN+rVV10 relaxations from both sides of the highest top, in VASP, 5 runs (112 atoms): 1,318 to 2,609 s each on 16 vCPUs (AMD EPYC, Intel Xeon).", "single points in r²SCAN+rVV10, in VASP, 10 runs (110 atoms): 224 to 356 s each on 16 vCPUs (AMD EPYC, Intel Xeon).", "r²SCAN+rVV10 vibrations of the gas in the held film, in VASP, 10 runs (112 atoms): 584 to 1,042 s each on 16 vCPUs (AMD EPYC, Intel Xeon)."]}